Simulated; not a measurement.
{"formula": "Na2Cl3F6", "space_group": "C2/c", "property": "effective masses", "method": {"name": "r²SCAN without spin–orbit coupling or phonons, as the bare bands' conductivity masses, averaged over each edge's carriers at 300 K", "program": "The DFT code and BoltzTraP2 26.3.1", "known_error": "Our tests don't cover masses that fail their checks, or that are from a gap under 0.1 eV."}, "notes": ["Carrier masses, by BoltzTraP2 on the DFT code's bands in r²SCAN without spin–orbit coupling, whose gap is 0.08 eV. They are averaged over the carriers in all of a band edge's valleys at 300 K, with one relaxation time. Below, k is in the reciprocal axes of the conventional cell. The figures in these notes are only a guide, and aren't given as values.", "Values are capped at 50 mₑ. A heavier mass is only rough, and the interpolation's noise can make it far too light.", "The remaining notes are on the crystal's structure and ground state.", "r²SCAN can choose the wrong magnetic order, or give one to a crystal that really has none."], "caution": "Some of these results are doubtful; see the notes after them.", "structure": {"cell": {"a": 9.301, "b": 6.865, "c": 12.589, "beta": 105.34}, "sites": [["Na", "8f", 0.0607, 0.2482, -0.0015], ["Cl", "4e", 0, 0.0446, 0.25], ["Cl", "8f", 0.1606, 0.4261, 0.7514], ["F", "8f", 0.039, 0.0408, 0.4007], ["F", "8f", 0.1022, 0.4738, 0.6035], ["F", "8f", 0.2146, 0.3738, 0.8985]], "relaxed_in": "r²SCAN", "starting_structure": "a calculated one from the Alexandria database"}, "values": {"electron_mass_mₑ": null, "hole_mass_mₑ": null}, "ground_state": {"method": "r²SCAN", "program": "dft", "energy_above_hull_meV_per_atom": 40, "magnetic_order": "ferromagnetic", "kind_of_order_is_decided_in_this_method": false}, "notes_on_the_results": {"notes": ["Electrons, whose edge lies at a point near k = (0.54, 0.05, −0.59): 0.11 mₑ along a, 19.7 along b and over 190 normal to the ab plane, with a harmonic mean of 0.34. Their density-of-states mass, that of one band with both spins which would hold as many carriers as all their valleys do, is 3.45 mₑ. At the edge's own wavevector, the next band of its spin lies 0.01 eV higher. Among the states within 0.1 eV of the edge, that vertical distance falls to zero. The other spin's edge lies about 3.13 eV higher.", "Holes, whose edge lies at Γ: 0.41 mₑ along a, 15.1 along b and 54 normal to the ab plane, with a harmonic mean of 1.18. Their density-of-states mass, that of one band with both spins which would hold as many carriers as all their valleys do, is 3.63 mₑ. At the edge's own wavevector, the next band of its spin lies 0.03 eV lower. Among the states within 0.1 eV of the edge, that vertical distance falls to zero. The other spin's edge lies about 0.05 eV lower.", "With a gap under 0.1 eV the masses are unsure, since a slight error in the levels could close it, or change a light mass greatly.", "A check of the slopes at some points suggests that the interpolation makes the electrons about 12% too heavy.", "The remaining notes are on the crystal's structure and ground state.", "The magnetic order is undecided, since the lowest states are too close to rank with confidence.", "In r²SCAN, a gap as narrow as this crystal's is often half the real one, or less."]}, "run_times": {"this_property": ["r²SCAN single point with band energies, 7 runs (22 atoms, 120 k-points, spin-polarised): from 11 s (bands at 44 k-points) to 2.2 min (bands at 320 k-points) on 16 vCPUs, summing to 6.0 min.", "BoltzTraP2, band interpolation and Boltzmann transport (22 atoms, 12 bands, 822 irreducible k-points): 29 s on 4 vCPUs (AMD EPYC).", "Together these used 98 vCPU-minutes."]}}